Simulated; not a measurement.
{"formula": "HfW2O8", "space_group": "P2_13", "property": "surface energy and band edges", "of": {"face": "(1 1 1)", "terminations": ["3 O, with O at 0.82 Å, 3 W (out of W3O3) at 1.79 Å and O at 2.01 Å beneath it as cut", "3 O (out of W3O3), with 3 O at 0.82 Å, 3 W at 1.40 Å and 3 O at 2.33 Å beneath it as cut"]}, "method": {"name": "r²SCAN on a slab", "program": "dft"}, "notes": ["The cut isn't flat, but goes round some atoms.", "The cut breaks 4.1 Hf–O (2.04 to 2.09 Å) and 2.7 W–O (2.39 Å) bonds per nm², for the two new faces together.", "The slab's two sides differ, so its energy and stress are their means, and any pair of numbers is in the order of the terminations.", "The slab is bare and stoichiometric. A learned potential (PET-OMat) chose its cut and starting positions, from which r²SCAN relaxed it, with its middle held.", "The values leave out spin–orbit coupling.", "The remaining notes are on the crystal's structure and ground state.", "In a wide-gap oxide of Ti, V, Nb, Ta, Mo or W, the gap in r²SCAN is typically 0 to 15% below the measured edge of absorption, by our tests."], "caution": "Some of these results are doubtful; see the notes after them.", "structure": {"cell": {"a": 9.171}, "sites": [["Hf", "4a", 0.2515, 0.2515, 0.2515], ["W", "4a", 0.5913, 0.5913, 0.5913], ["W", "4a", 0.8509, 0.8509, 0.8509], ["O", "4a", 0.4834, 0.4834, 0.4834], ["O", "4a", 0.7418, 0.7418, 0.7418], ["O", "12b", 0.038, 0.8069, 0.8178], ["O", "12b", 0.0446, 0.3028, 0.188]], "relaxed_in": "r²SCAN", "starting_structure": "a calculated one from the Materials Project", "slab": {"atoms": 132, "thickness_A": 15.9, "surface_cell": {"a": 12.97, "b": 12.97, "gamma": 60.0}}}, "values": {"mean_surface_energy_J_per_m2": null, "ionisation_energy_eV": null, "electron_affinity_eV": null}, "ground_state": {"method": "r²SCAN", "program": "dft", "energy_above_hull_meV_per_atom": 40, "magnetic_order": "none"}, "notes_on_the_results": {"notes": ["More than 3.5 Å below the face, neighbouring atoms move 0.6 Å against each other as the slab relaxes, so it may no longer be a piece of this crystal. So its figures are unreliable, and none is given as a value."], "on_the_method": {"known_error": "None applies, since it gives no value."}}, "run_times": {"this_property": ["The learned potential PET-OMat, first guess at the structure, which DFT may not use (44 atoms): 9 s on 4 vCPUs (Intel Xeon).", "The learned potential PET-OMat, screening and relaxations of candidate slabs, 4 runs: from 2.5 min (at most 128 atoms, 1 face) to 9.5 min (at most 200 atoms, 5 faces) on 16 vCPUs, summing to 22 min.", "r²SCAN relaxation in a fixed cell, 6 runs (4 k-points, cell with vacuum): from 90 s (88 atoms, 10 steps) to 4.3 min (132 atoms, 12 steps) on 16 vCPUs (AMD EPYC), summing to 15 min.", "r²SCAN single point, 9 runs (cell with vacuum): from 31 s (88 atoms, 4 k-points) to 2.3 min (132 atoms, 9 k-points) on 16 vCPUs (AMD EPYC), summing to 9.9 min.", "r²SCAN single point, 3 runs (44 atoms): from 40 s (3×3×3 k-mesh) to 1.7 min (20 k-points) on 4 vCPUs (AMD EPYC), summing to 3.7 min.", "r²SCAN single point with band energies, 3 runs (132 atoms, cell with vacuum): from 2.4 min (4 k-points, bands at 6 k-points) to 5.1 min (6 k-points, bands at 12 k-points) on 16 vCPUs (AMD EPYC), summing to 12 min.", "r²SCAN single point with band energies, 2 runs (44 atoms, bands at 1 k-point): 29 s (2×2×2 k-mesh) and 46 s (3×3×3 k-mesh) on 4 vCPUs (AMD EPYC).", "HSE06 single point with band energies (44 atoms, 2×2×2 k-mesh, bands at 1 k-point): 28 s on 16 vCPUs (AMD EPYC).", "HSE06 single point, 2 runs (88 atoms, cell with vacuum): 40 min (2 k-points) and 53 min (4 k-points) on 32 vCPUs.", "Together these used 66 vCPU-hours.", "These runs were for 3 cuts of its faces together."]}}